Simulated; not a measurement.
{"step": "SiH3CH3* → SiH2CH3* + H*", "covered_by": "PF3*, 5 in the cell, or 4.3 a nm²", "face": "CoSi(100)", "about": "Part of a network of reactions for the thermal atomic layer deposition of CoSi on itself. The slab was cut from the crystal at rev-vdW-DF2's lattice (a = 4.419 Å), and is 7.5 Å thick, with its lowest 50% of atoms held and Co and Si outermost. In rev-vdW-DF2 it had the lowest surface energy, by only 1 to 3%, of 29 endings of 6 low-index faces that aren't polar, each in its smallest cell, at chemical potentials midway between those of the film's equilibria with its two neighbouring solids. In rev-vdW-DF2's tests of this slab with Cl, CO and an adatom, a finer k-mesh than the energies' moved an energy of adsorption by up to 0.008 eV (0.5%), a wider cell (where the site was the same) by 0.005 eV (0.3%), and more held layers by 0.01 eV (0.7%), where the percentages are of those energies' mean size. The clean slab has no moment in rev-vdW-DF2, but r²SCAN+rVV10 has a magnetic state that is 20 meV an atom lower, which isn't used.", "method": "Plane-wave PAW DFT in our DFT code. rev-vdW-DF2 made the structures and vibrations, from starts that learned potentials proposed, and r²SCAN+rVV10, optB88-vdW and RPBE are single points on those structures. optB88-vdW is close kin to rev-vdW-DF2, so their agreement shows little. RPBE has no dispersion, so it binds large fragments too weakly, to the slab and to each other. A star marks what is adsorbed. Energies are electronic, with no zero-point energy unless they say so. PET-MAD ran with D3 dispersion. The slab is Co48Si48, with its lowest 48 atoms held, in a cell of 1.17 nm² by 25 Å, with a dipole correction. Its k-mesh is 2×2 shifted for structures and 3×3 for energies, which are extrapolated from a Gaussian smearing of 0.2 eV. Each energy had a search for lower electronic states. rev-vdW-DF2's also tested for a magnet, and the other methods have spin only where it found one. In a bond or a structure the slab's atoms are marked (s) and the layer's (l), and z is from the slab's highest atom under the layer alone. Atoms count as bonded within 1.22 times the sum of their covalent radii plus 0.1 Å, and hollows of different stacking aren't told apart. Wavenumbers are with the slab held still, so by the reduced mass the stretch of a bond to one of its atoms is too low, by up to about half where that atom is much the lighter. The layer is held still too, so the stretch of a heavy atom's bond to one of its light atoms can be several times too low. The layer's copies are spectators, and whatever the equation names is added to them. Every structure has that same count, which stay whole on the slab but are arranged anew, and its energy is taken against the layer alone, as its own search arranged it, which needn't be the lowest way. What is added can squeeze the spectators into the rest of a small cell, which can cost more than on a wide face at this coverage. Only a metal atom that is added, bare or in a complex, may bond to spectators, and not if one of its ligands is their like. Any other bond to one counts as another species, and so as another step. Whether such a layer would form, or last at a process's temperature, isn't tested here. Each reactant and product is at its lowest found, in a cell of its own with the whole layer. But SiH3CH3* was sought by landing the free molecule, so a lower form may lie behind a barrier. A path may pass through such a form, and the values still count from the given one.", "the_layer_alone_in_rev-vdW-DF2": {"copies_by_their_bonds": {"P to 1 Co": 5}}, "search": "The learned potential PET-MAD began 18 scans and 40 guesses with the bonds half made, tried tops in 64 further arrangements of the spectators, and refined the lowest. DFT tried 3 of its lowest paths, and a lower one may exist. Moves between sites, of the spectators too, are taken to be faster than the step.", "known_errors": ["Against 15 barriers of small molecules on Ru, Rh, Ir and NiAl, derived from measurements (three are those of functionals that match molecular beams, one of them RPBE), the mean absolute error was 0.41 eV (46% of the mean size) in rev-vdW-DF2, 0.50 (55%) in r²SCAN+rVV10, 0.35 (39%) in optB88-vdW and 0.16 (18%) in RPBE. On average rev-vdW-DF2 put the 7 from the gas 0.56 eV (77%) too low, the 5 splittings on the surface 0.29 eV (31%) too low and the 3 recombinations 0.28 eV (22%) too high. In rev-vdW-DF2, 29 differences between them of over 0.2 eV (0.87 on average) were 58% off, and 86% had the right sign. So rev-vdW-DF2 missed our pass mark (0.2 eV and 25%, with differences under 50% off and 85% right in sign). RPBE met it. Trends between faces are barely tested. No measured case had a halogen, a precursor or a large ligand, or was on Mo or a silicide.", "That check is of clean faces. Among spectators only two values were checked, water's binding among O on Ru and CO's barrier to burning among O on Rh (with 0.44 of a layer, against the measured 0.5), and the mean absolute error was 0.18 eV (20% of the mean size) in rev-vdW-DF2, 0.33 (37%) in r²SCAN+rVV10, 0.18 (21%) in optB88-vdW and 0.27 (30%) in RPBE. These are too few for a pass.", "A lower arrangement may exist. A fragment that is no step's reactant has seldom had such a start.", "Of 161 random states and tops on covered faces, a search twice as long from another seed found one lower by over 0.1 eV for 29 (18%), by 1.12 eV at most, and only a higher one for 25. It found one for 1 of the 2 that had none.", "In 14 random cases with no spin in the narrower cells, VASP's r²SCAN+rVV10 gave the saddles' heights over their two ends within 0.008 eV of this program's on average (1.0% of their mean size), and 0.04 eV at worst."], "outcome": "The top is a saddle that was converged on DFT's forces, with a negative curvature along its mode. DFT relaxations from its two sides gave the structures before and after it. Those could stop at 0.05 eV/Å, so either may be a shelf and no true minimum.", "top_above_the_reactants_eV": {"covered": {"rev-vdW-DF2": 0.2, "r²SCAN+rVV10": 0.17, "optB88-vdW": 0.27, "RPBE": 0.29, "range": "0.12 eV, 52% of their mean size (0.10 eV without RPBE)"}, "clean": {"rev-vdW-DF2": 0.2, "r²SCAN+rVV10": 0.23, "optB88-vdW": 0.23, "RPBE": 0.22}}, "top_above_the_free_molecule_eV": {"covered": {"rev-vdW-DF2": -0.92, "r²SCAN+rVV10": -1.14, "optB88-vdW": -0.89, "RPBE": 0.26, "range": "1.40 eV, 174% of their mean size (0.25 eV without RPBE)", "signs": "differ, but only by RPBE's"}, "clean": {"rev-vdW-DF2": -1.01, "r²SCAN+rVV10": -1.25, "optB88-vdW": -0.88, "RPBE": -0.3}}, "top_above_the_products_eV": {"covered": {"rev-vdW-DF2": 0.09, "r²SCAN+rVV10": 0.15, "optB88-vdW": 0.09, "RPBE": 0.08, "range": "0.07 eV, 68% of their mean size (0.06 eV without RPBE)"}, "clean": {"rev-vdW-DF2": 0.48, "r²SCAN+rVV10": 0.54, "optB88-vdW": 0.41, "RPBE": 0.39}}, "reaction_energy_eV": {"covered": {"rev-vdW-DF2": 0.11, "r²SCAN+rVV10": 0.02, "optB88-vdW": 0.18, "RPBE": 0.21, "range": "0.19 eV, 146% of their mean size (0.16 eV without RPBE)", "signs": "too near zero to tell"}, "clean": {"rev-vdW-DF2": -0.27, "r²SCAN+rVV10": -0.32, "optB88-vdW": -0.18, "RPBE": -0.16}}, "rise_of_the_top_from_the_clean_face_eV": {"rev-vdW-DF2": 0.1, "r²SCAN+rVV10": 0.11, "optB88-vdW": -0.01, "RPBE": 0.55, "range": "0.56 eV, 291% of their mean size (0.12 eV without RPBE)", "signs": "too near zero to tell"}, "entrance": "PET-MAD pressed the molecule through the layer onto the slab and lifted it off in several ways, and DFT relaxed only the highest point of the lowest one or two, with the height of its centre held and springs that keep its bonds from stretching far, which can raise it. A point whose layer then moved by over 0.8 Å is passed over, so the easiest way in may be lower. It lay 3.8 Å from the slab, and at -0.24 eV against the free molecule in rev-vdW-DF2. So no clear barrier over the gas was seen, but the potential may hide one further in. The layer moved by up to 0.3 Å in that relaxation, so a point further in may lie higher.", "rates": {"about": "By transition-state theory, at kT/h over the highest in free energy of the top and the two sides, with no tunnelling, diffusion or count of equivalent paths. Where two fragments meet, a constant is per site, and is to be multiplied by both coverages. The adsorbate's atoms vibrate harmonically on a rigid slab, with imaginary modes and those under 50 cm⁻¹ raised to that, which understates the entropy of what is loosely bound. They leave out the layer's own vibrations and the entropy of its arrangements.", "°C": [200, 300, 400], "forward": {"rev-vdW-DF2_zero_point_change_to_the_top_eV": -0.07, "rev-vdW-DF2_prefactor_over_the_top_at_300_°C_per_s": "3.5e+12", "log10_rate_constant_per_s": {"rev-vdW-DF2": [11.1, 11.4, 11.6], "r²SCAN+rVV10": [11.4, 11.7, 11.8], "optB88-vdW": [10.4, 10.8, 11.1], "RPBE": [10.2, 10.6, 11.0], "range": [1.2, 1.1, 0.8], "range_without_RPBE": [1.0, 0.9, 0.7]}}, "backward": {"rev-vdW-DF2_zero_point_change_to_the_top_eV": -0.03, "rev-vdW-DF2_prefactor_over_the_top_at_300_°C_per_s": "8.3e+12", "log10_rate_constant_per_s": {"rev-vdW-DF2": [12.2, 12.4, 12.5], "r²SCAN+rVV10": [11.6, 11.8, 12.0], "optB88-vdW": [12.2, 12.3, 12.5], "RPBE": [12.3, 12.4, 12.5], "range": [0.7, 0.6, 0.5], "range_without_RPBE": [0.6, 0.6, 0.5]}}, "from_the_gas": {"about": "Of an ideal gas that is trapped at every collision, and then either leaves or takes this step, on 15 sites a nm². It assumes a free way to where the path begins, which may be a ready hole in the layer, so the real chance may be orders of magnitude lower.", "collisions_per_site_and_s_at_10_Pa": [12000.0, 11000.0, 10000.0], "log10_chance_per_collision_if_the_way_in_is_free": {"rev-vdW-DF2": [0.0, 0.0, 0.0], "r²SCAN+rVV10": [0.0, 0.0, 0.0], "optB88-vdW": [0.0, 0.0, 0.0], "RPBE": [-6.8, -6.2, -5.7], "range": [6.8, 6.2, 5.7], "range_without_RPBE": [0.0, 0.0, 0.0]}}}, "in_rev-vdW-DF2": {"apart": {"SiH3CH3*": "Si to 1 Co; H to 1 Co", "SiH2CH3*": "Si to 1 Co and 1 Si; H to 1 Co", "H*": "H to 1 Co"}, "along_the_path": {"before": {"eV_against_the_top_on_the_structures_mesh": -0.1, "parting_Si5–H8_Å": 1.75, "bonded": "Si to 1 Co; H to 1 Co"}, "top": {"eV_against_the_top_on_the_structures_mesh": 0.0, "parting_Si5–H8_Å": 2.32, "bonded": "Si to 1 Co and 1 Si; H to 1 Co"}, "after": {"eV_against_the_top_on_the_structures_mesh": -0.01, "parting_Si5–H8_Å": 2.53, "bonded": "Si to 1 Co and 1 Si; H to 2 Co"}}, "at_the_top": {"bonds_to_the_slab_Å": {"Si5–Co(s)": [2.3], "Si5–Si(s)": [2.89], "H8–Co(s)": [1.54]}, "own_bonds_Å": {"C1–H2": 1.1, "C1–H3": 1.1, "C1–H4": 1.1, "C1–Si5": 1.89, "Si5–H6": 1.53, "Si5–H7": 1.49}, "bader_charge_e": 0.08, "bader_charges_e": {"C1": -0.7, "H2": 0.04, "H3": 0.03, "H4": 0.03, "Si5": 2.14, "H6": -0.64, "H7": -0.64, "H8": -0.17}, "work_function_eV": {"the_layer_alone": 5.52, "with_it": 5.35}, "wavenumbers_cm-1": "367i 97 126 162 193 215 255 398 523 617 660 687 851 857 930 1227 1403 1414 1715 1965 2179 2956 3033 3060", "to_the_nearest_spectators_Å": ["H2–F(l) 2.38", "H7–F(l) 2.52", "H6–F(l) 2.70"], "structure_Å": "C1 0.00 0.00 3.45; H2 1.06 0.20 3.67; H3 -0.11 -1.05 3.16; H4 -0.58 0.16 4.37; Si5 -0.57 1.23 2.14; H6 -2.06 1.48 2.35; H7 0.04 2.55 2.47; H8 1.20 0.88 0.68; Si(s) -2.33 1.82 -0.07; Co(s) -0.14 0.81 -0.07; F(l) 3.04 -0.46 2.52; F(l) 1.64 4.46 2.88; F(l) -4.70 0.99 2.60"}}, "doubts": ["Some of these results are doubtful; see the notes after them."], "notes_on_the_results": {"doubts": ["On PET-MAD 10 of 40 starts of SiH3CH3* on the clean face broke up, so it may split as it lands. Its state is only the lowest that stayed whole."]}, "run_times": ["a search for a fragment's layers with the learned potential PET-MAD (132 atoms): 3,594 s on 16 vCPUs (AMD EPYC).", "anneals by molecular dynamics, and relaxations with a learned potential, and not DFT (116 atoms): 90 s on one shared H100.", "relaxations with a learned potential, and not DFT (116 atoms): 2 s on one shared H100.", "rev-vdW-DF2 relaxation of a slab in our DFT code, 4 runs (116 atoms): 132 to 266 s each on 16 vCPUs (AMD EPYC).", "rev-vdW-DF2 single point on a slab in our DFT code, with a search for lower electronic states, 3 runs (116 to 124 atoms): 25 to 815 s each on 16 vCPUs (AMD EPYC).", "a search for a fragment's poses with the learned potential PET-MAD (104 atoms): 585 s on 16 vCPUs (AMD EPYC).", "a search for a step's saddles with the learned potential PET-MAD, 2 runs (104 to 124 atoms): 1,176 to 2,331 s each on 16 vCPUs (AMD EPYC, Intel Xeon).", "a search for a fragment's poses among spectators with the learned potential PET-MAD (124 atoms): 1,045 s on 16 vCPUs (Intel Xeon).", "rev-vdW-DF2 search for a saddle and its ends in our DFT code, with the learned potential PET-MAD choosing the steps (124 atoms): 1,091 s on 16 vCPUs (Intel Xeon).", "r²SCAN+rVV10 single point on a slab in our DFT code, with a search for lower electronic states, 2 runs (116 to 124 atoms): 176 to 342 s each on 16 vCPUs (AMD EPYC, Intel Xeon).", "optB88-vdW single point on a slab in our DFT code, with a search for lower electronic states, 2 runs (116 to 124 atoms): 99 to 182 s each on 16 vCPUs (AMD EPYC, Intel Xeon).", "RPBE single point on a slab in our DFT code, with a search for lower electronic states, 2 runs (116 to 124 atoms): 47 to 104 s each on 16 vCPUs (AMD EPYC, Intel Xeon).", "rev-vdW-DF2 force constants of an adsorbate by finite differences in our DFT code, 2 runs (124 atoms): 357 to 489 s each on 16 vCPUs (AMD EPYC)."]}